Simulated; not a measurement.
{"formula": "Na2Mn2Cl7", "space_group": "C2/m", "property": "refractive index and optical absorption", "method": {"name": "r²SCAN+U+rVV10 by independent particles, moved to HSE06's gap, without excitons, local fields, phonons or spin–orbit coupling", "program": "dft", "known_error": "We have no test on magnets, and in our tests on 54 other crystals with direct gaps over 1.2 eV, it missed the refractive index measured below the gap by 3% on average."}, "notes": ["In a magnet one shift for all transitions is crude, and those within an ion's own shell, which colour many such crystals, are missing.", "The onsets share the error of HSE06's gap. We have no test on such magnets, and in our tests on 44 magnetic insulators of 3d metals HSE06 missed the measured gap by 0.7 eV on average.", "The remaining notes are on the crystal's structure and ground state.", "In our tests on five chlorides and bromides, the gap in r²SCAN with a U was up to 1.5 eV too narrow.", "r²SCAN+U+rVV10 can choose the wrong magnetic order, or give one to a crystal that really has none."], "caution": "The crystal's structure or ground state is in some doubt; see the notes after the results.", "values": {"refractive_index_at_long_wavelengths": 2.15, "electronic_permittivity": 4.93, "refractive_index_at_589_nm": 1.19, "refractive_index_at_589_nm_by_polarisation": {"at 18° from a": 0.28, "at 28° from c": 1.62, "at 20° from b": 1.68}, "birefringence_at_long_wavelengths": 1.199, "birefringence_at_589_nm": 1.4, "abbe_number": null, "onset_of_direct_absorption_at_1_per_μm_eV": 1.22, "onset_above_band_gap_eV": 0.02, "onset_of_direct_absorption_at_10_per_μm_eV": 1.25, "direct_absorption_at_589_nm_per_μm": 11, "efficiency_of_an_ideal_solar_cell_0.5_μm_thick_by_direct_absorption_percent": 32.1}, "structure": {"cell": {"a": 7.77, "b": 11.742, "c": 6.501, "beta": 95.47}, "sites": [["Na", "4g", 0, 0.3029, 0], ["Mn", "4i", 0.2774, 0, 0.376], ["Cl", "2c", 0, 0, 0.5], ["Cl", "4i", 0.4239, 0, 0.732], ["Cl", "8j", 0.2362, 0.1816, 0.2437]], "relaxed_in": "r²SCAN+U+rVV10 (U = 1.7 eV on Mn)", "starting_structure": "a calculated one from the Alexandria database"}, "ground_state": {"method": "r²SCAN+U+rVV10", "program": "dft", "energy_above_hull_meV_per_atom": 76, "magnetic_order": "antiferromagnetic", "kind_of_order_is_decided_in_this_method": false}, "notes_on_the_results": {"notes": ["Every transition is moved up by 0.41 eV, which makes the least direct gap 1.22 eV, as in HSE06. The band gap in HSE06 is 1.20 eV, and without phonons nothing is absorbed between the two.", "The transition across r²SCAN+U+rVV10's least direct gap is weak: its Kane energy 2|p|²/m is 0.52 eV, as a mean over polarisations. No transition at that point up to 3.0 eV higher has a mean Kane energy of 1 eV. But absorption is strong just above that gap, so the transition across the least direct gap doesn't describe the edge.", "Some polarisation reaches 1 per μm at 1.22 eV, and at 1.59 eV all of them do, a spread of 0.37 eV. The first polarisation lies at 29° from a and the last at 5° from b, 83° apart.", "Up to 8 eV, the mean ε₂, smoothed by 0.1 eV, has peaks of 11 at 1.3 eV, 0.93 at 2.4 eV, 1.6 at 5.9 eV and 1.6 at 7.5 eV.", "Light of 589 nm lies above the direct gap, so the index there is the real part of a complex one, which we haven't tested and which can change fast with the wavelength. The mean index doesn't rise from 656 nm to 486, where it is 1.45 and 1.35, so it has no Abbe number.", "The mean indices, the absorption, its onsets and the efficiency are from n and k averaged over the three principal polarisations, whose permittivities are the eigenvalues of the complex tensor. The electronic permittivity is the mean of those eigenvalues in the static limit, and so needn't be the mean index squared. At 589 nm the three polarisations have indices of 0.28, 1.62 and 1.68, and coefficients 4πk/λ of 26, 0.78 and 4.7 per μm. The onsets that are given for single polarisations are for linear ones, which needn't be these. Where the polarisations differ much, a real film or powder can be far from their mean, depending on its grains' size and orientation. For the first polarisation, ε₁ is negative, and a flat face would reflect 64% of the light, so the coefficient says how fast light dies away inside the crystal, and not how much of a beam is absorbed. Strong transitions at lower photon energies push at least one polarisation's ε₁ near or below zero there. Local fields and those transitions' lifetimes would move and weaken that resonance, so the values at this wavelength are only rough.", "Sunlight (AM1.5G) offers 40.1 mA/cm² above the band gap of 1.20 eV, of which a film 500 nm thick on a mirror, with no reflection at its front, absorbs 38.6. With only the radiative loss of a perfect absorber with that gap, a film's efficiency would be 32.1%.", "The remaining notes are on the crystal's structure and ground state.", "The magnetic order is undecided, since the lowest states are too close to rank with confidence.", "The gap depends on the order: in r²SCAN+U+rVV10 and on the same k-points, another state, with a net moment of 9.0 μB per formula unit, has a gap that is 0.25 eV narrower."]}, "run_times": {"this_property": ["HSE06 single point with band energies (22 atoms, 18 k-points, bands at 8 k-points, spin-polarised): 80 s on 32 vCPUs (Intel Xeon).", "PBEsol+U single point (22 atoms, 4 k-points, spin-polarised): 10 s on 4 vCPUs (Intel Xeon).", "HSE06 single point (22 atoms, 18 k-points, spin-polarised): 39 s on 32 vCPUs (Intel Xeon).", "r²SCAN+U+rVV10 single point with independent-particle optics (22 atoms, 80 k-points, 40-point k-mesh for the optics, 223 bands, k·p interpolation between the k-points, spin-polarised): 3.1 min on 16 vCPUs (Intel Xeon).", "r²SCAN+U+rVV10 single point with independent-particle optics (22 atoms, 80 k-points, 1 k-point for the optics, 54 empty bands, spin-polarised): 43 s on 16 vCPUs (AMD EPYC).", "Together these used 2.1 vCPU-hours."]}}